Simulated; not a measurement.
{"formula": "Cr4VTe8", "space_group": "P-3m1", "property": "magnetic ground state among collinear orders", "method": {"name": "r²SCAN+rVV10", "program": "dft", "known_error": "On metals of V to Ni other than oxides and halides in our tests, it told rightly whether a magnet has a net moment or is an antiferromagnet in 82 of 96, made strong magnets' net moments 14% too large on average, and gave moments to 13 of 22 that have no magnetic order. Its competing phases and elements may have used any of our builds. Put on one zero, their energies agreed within 0.13 meV per atom in nine of ten, but about one magnetic run in fifty ended in another state."}, "notes": ["The moments are spins alone, and a site's is that within a sphere whose radius is about 0.4 of its atom's shortest bond.", "A label such as Cr1 counts that element's sites, in the structure's order.", "The values with spin–orbit coupling rest on a further run, with no atom moved and the spins started along c. All the others leave it out.", "The polarisation is averaged over about 0.1 eV.", "Moments that are too large can reverse the polarisation's sign, as they do in iron.", "In our tests, without rVV10, r²SCAN made most magnetic metals' net moments too large, a few by over half. A weak moment can be several times too large, and even a large one may not be real."], "caution": "Some of these results are doubtful; see the notes after them.", "values": {"magnetic_order": "ferromagnetic", "kind_of_order_is_decided_in_this_method": true, "net_moment_μB_per_formula_unit": 13.52, "magnetisation_T": 0.48, "site_moments_μB": {"Cr1": 3.28, "Cr2": 3.13, "V": 2.0, "Te1": -0.2, "Te2": -0.19}, "spin_polarisation_at_fermi_level_percent": 52, "with_spin_orbit": {"sizes_of_spin_moments_μB": {"Cr": {"from": 3.13, "to": 3.28}, "V": 2.0, "Te": 0.19}, "net_spin_moment_μB_per_formula_unit": 13.56}, "without_it_on_the_same_k_points": {"sizes_of_spin_moments_μB": {"Cr": {"from": 3.12, "to": 3.25}, "V": 1.98, "Te": 0.2}, "net_spin_moment_μB_per_formula_unit": 13.35}, "list_of_orders": [{"order": "parallel spins", "energy_meV_per_magnetic_atom": 0}, {"order": "spins opposed in all of the Cr1–V pairs at 3.08 Å, none of the Cr2–Cr2 pairs at 3.92 Å, none of the Cr2–V pairs at 3.92 Å and all of the Cr1–Cr2 pairs at 4.99 Å", "energy_meV_per_magnetic_atom": 16.7}, {"order": "spins opposed in half of the Cr1–V pairs at 3.08 Å, none of the Cr2–Cr2 pairs at 3.92 Å, none of the Cr2–V pairs at 3.92 Å and half of the Cr1–Cr2 pairs at 4.99 Å", "energy_meV_per_magnetic_atom": 18.0}, {"order": "Cr opposed to V (spins opposed in all of the Cr1–V pairs at 3.08 Å, none of the Cr2–Cr2 pairs at 3.92 Å, all of the Cr2–V pairs at 3.92 Å and none of the Cr1–Cr2 pairs at 4.99 Å)", "energy_meV_per_magnetic_atom": 48}]}, "structure": {"cell": {"a": 7.85, "c": 6.16}, "sites": [["Cr", "1a", 0, 0, 0], ["Cr", "3f", 0.5, 0, 0.5], ["V", "1b", 0, 0, 0.5], ["Te", "2d", "1/3", "2/3", 0.2579], ["Te", "6i", 0.1682, 0.8318, 0.7505]], "relaxed_in": "r²SCAN+rVV10", "starting_structure": "a calculated one, made by putting other elements into a structure from the Materials Project or the Crystallography Open Database and relaxing it with the learned potential PET-OMat"}, "ground_state": {"method": "r²SCAN+rVV10", "program": "dft", "energy_above_hull_meV_per_atom": 36}, "notes_on_the_results": {"notes": ["By their coarse meshes of k-points, the list's energies can be several meV off.", "This is the lowest state found from nine collinear starts. The list's distances and energies, per Cr or V atom, are from rougher runs with fewer k-points, on the structure relaxed from parallel spins. With the two compared states relaxed and with the full k-points, the best other state lies 6.1 meV per Cr or V atom higher. The list leaves out further states, from +52 up.", "The best other state, which lay at +16.7 meV per Cr or V atom in the rougher runs, has relaxed into a structure that differs from the ground state's by a strain of up to 3.2% and shifts of up to 0.02 Å. A start with parallel spins that is relaxed from there reaches no clearly lower form."]}}